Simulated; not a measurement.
{"formula": "CsPuTeO6", "space_group": "Imma", "property": "effective masses", "method": {"name": "r²SCAN without spin–orbit coupling or phonons, as the bare bands' conductivity masses, averaged over each edge's carriers at 300 K", "program": "The DFT code and BoltzTraP2 26.3.1"}, "notes": ["A carrier's mass is the harmonic mean over directions.", "The distance to the next band is the least at one k-point, among the states within 0.1 eV of the edge.", "The masses are averaged over magnetic domains.", "The moments are held in their order, which a real crystal may have lost at 300 K. Another order, even of nearly the same energy, can halve or double a heavy mass.", "In reality an actinide's 5f bands are much changed by spin–orbit coupling and by correlation, which are left out, so the figures for any edge that is made of them are only a rough guide.", "The remaining notes are on the crystal's structure and ground state.", "A partly filled 5f shell has several states in r²SCAN, and a calculation can end in one that is up to 0.1 eV per atom above the lowest, with another gap and another ranking of the magnetic orders.", "r²SCAN puts the filled 5f levels of plutonium too high and the empty ones too low, so the real gap may be much wider than r²SCAN's, as it was by 1.5 to 2 eV in our tests of three dioxides.", "r²SCAN can choose the wrong magnetic order, or give one to a crystal that really has none."], "caution": "Some of these results are doubtful; see the notes after them.", "values": {"electron_mass_mₑ": 3.1, "electron_masses_by_direction_mₑ": {"along b": 1.1, "along c": 20, "along a": 43}, "electron_density_of_states_mass_mₑ": 5.2, "effective_density_of_conduction_states_at_300_K_per_cm3": 3e+20, "distance_to_the_next_conduction_band_of_its_spin_eV": 0.28, "hole_mass_mₑ": 4.8, "hole_masses_by_direction_mₑ": {"along c": 3.2, "along b": 5.8, "along a": 7.1}, "hole_density_of_states_mass_mₑ": 5.0, "effective_density_of_valence_states_at_300_K_per_cm3": 2.8e+20, "distance_to_the_next_valence_band_of_its_spin_eV": 0.04}, "structure": {"cell": {"a": 7.36, "b": 7.74, "c": 10.811}, "sites": [["Cs", "4e", 0, 0.25, 0.6172], ["Pu", "4a", 0, 0, 0], ["Te", "4c", 0.25, 0.25, 0.25], ["O", "4e", 0, 0.25, 0.3104], ["O", "4e", 0, 0.25, 0.9281], ["O", "16j", 0.2043, 0.0726, 0.1306]], "relaxed_in": "r²SCAN", "starting_structure": "a calculated one from the Alexandria database"}, "ground_state": {"method": "r²SCAN", "program": "dft", "energy_above_hull_meV_per_atom": 0, "magnetic_order": "antiferromagnetic"}, "notes_on_the_results": {"notes": ["The gap of these bands, 0.74 eV, is well under HSE06's, 2.19, so their edges may be other states than the real ones, or have other shapes.", "The magnetic cell is twice as large as the crystal's primitive cell. That folds the bands, so the next band can be the same one, brought from another wavevector.", "The remaining notes are on the crystal's structure and ground state.", "The ground state's moments on plutonium are the spins alone, without the orbital moments that spin–orbit coupling brings. The real moments on plutonium, and their order, may be quite different, or they may vanish.", "In its magnetic order, a distortion shifts atoms by up to 0.02 Å, which is averaged out in the structure that is given.", "The ground state's band edges weren't searched for again with spin–orbit coupling, so its gap with that may be too wide."], "on_the_method": {"known_error": "We have no test on magnets or on bands as narrow as its electrons' and holes', whose masses depend strongly on the functional, and whose real carriers often hop as small polarons."}}, "run_times": {"this_property": ["r²SCAN single point with band energies, 5 runs (36 atoms, 64 k-points, spin-polarised): from 9.7 min (bands at 30 k-points) to 13 min (bands at 320 k-points) on 16 vCPUs (Intel Xeon), summing to 54 min.", "BoltzTraP2, band interpolation and Boltzmann transport (36 atoms, 16 bands, 472 irreducible k-points): 5 s on 4 vCPUs (AMD EPYC).", "Together these used 14 vCPU-hours."]}}